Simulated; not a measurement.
{"formula": "NaBaPdH3", "space_group": "P6_3/mmc", "property": "relaxed structure and formation energy", "method": {"name": "r²SCAN", "program": "dft", "known_error": "On compounds other than oxides and halides in our tests, it missed measured formation enthalpies by 0.06 eV per atom and volumes by 1.6% on average. Its competing phases and elements may have used any of our builds. Put on one zero, their energies agreed within 0.13 meV per atom in nine of ten, but about one magnetic run in fifty ended in another state."}, "notes": ["A learned potential took the relaxation's first steps, and DFT finished it. No distortion of lower symmetry was looked for, except any that an order of spins or orbitals brings, so the crystal may be unstable against one.", "The hull is built from a list of measured and predicted phases of these elements, in the same method. Most of those were relaxed by a learned potential and then loosely by DFT, which in a few left the potential's cell as it was.", "In our tests the cohesive energies of 22 transition metals missed by 0.4 eV per atom on average, and a compound carries its elements' errors in proportion.", "The formation energy leaves out zero-point energy, which matters with so much hydrogen.", "The formation energy is relative to bcc Na, bcc Ba, fcc Pd (ferromagnetic in r²SCAN, unlike the real metal; the moments lower that metal by about 10 meV per Pd atom) and H₂ molecules.", "Our list of phases has no other structure of this formula, so none was compared.", "The gap in r²SCAN is typically 20 to 30% too narrow, by our tests."], "structure": {"cell": {"a": 6.066, "c": 6.055}, "sites": [["Na", "2a", 0, 0, 0], ["Ba", "2c", "1/3", "2/3", 0.25], ["Pd", "2d", "1/3", "2/3", 0.75], ["H", "6h", 0.8312, 0.6624, 0.25]], "relaxed_in": "r²SCAN", "before_relaxation": {"source": "a measured one from the Crystallography Open Database", "space_group": "P6_3/mmc", "cell": {"a": 6.048, "c": 6.061}, "sites": [["Na", "2a", 0, 0, 0], ["Ba", "2c", "1/3", "2/3", 0.25], ["Pd", "2d", "1/3", "2/3", 0.75], ["H", "6h", 0.8438, 0.6876, 0.25]]}}, "values": {"formation_energy_eV_per_atom": -0.508, "energy_above_hull_meV_per_atom": 0, "cohesive_energy_eV_per_atom": 2.88, "band_gap_eV": 1.84, "gap_is_direct": false, "least_direct_gap_eV": 2.21, "density_g_per_cm3": 4.64, "volume_Å3_per_atom": 16.08, "magnetic_order": "none", "dimensions_of_bonding": 3, "is_polar": false, "nearest_neighbours_Å": {"Pd–H": 1.73, "Na–H": 2.33, "Ba–Pd": 3.03}, "neighbours": {"Na": "6 H at 2.33 Å [NaH₆ octahedron, angles 82 to 98°]", "Ba": "2 Pd at 3.03 Å (Pd–Ba–Pd 180°) and 6 H at 3.03 Å", "Pd": "3 H at 1.73 Å and 2 Ba at 3.03 Å (Ba–Pd–Ba 180°) [PdH₃ trigonal plane]", "H": "1 Pd at 1.73 Å, 2 Na at 2.33 Å and 2 Ba at 3.03 Å"}, "shortest_distances_of_other_pairs_Å": {"Na–Na": 3.03, "Na–Ba": 3.82, "Na–Pd": 3.82}, "lowest_mixture_of_other_formulas": [{"formula": "Ba2PdH4", "space_group": "Pnma", "share_of_atoms": 0.583, "formation_energy_eV_per_atom": -0.629, "structure_is_from": "the Materials Project"}, {"formula": "Na2PdH2", "space_group": "I4/mmm", "share_of_atoms": 0.417, "formation_energy_eV_per_atom": -0.32, "structure_is_from": "the Materials Project"}], "energy_above_that_mixture_meV_per_atom": -8}, "measured": ["Measured at 150 K: a = 6.048 Å and c = 6.061 Å (Inorganic Chemistry, 1998; COD 6000621). The relaxed volume is 0.5% larger. In the measured cell, the relaxed fractional coordinates put every atom but H within 0.01 Å of its measured place, and every H within 0.14 Å. A measured place of H is often rough, above all where it was found with X-rays, which hardly see H and put it too near the atom that it is bonded to."], "notes_on_the_results": {"notes": ["Through its 6 H, Na shares faces with 2 Na, edges with 6 Ba, and corners with 6 Pd. Through its 6 H, Ba shares edges with 6 Na and 3 Pd, and corners with 6 Ba (Ba–H–Ba 179°). Through its 3 H, Pd shares edges with 3 Ba, and corners with 6 Na.", "The relaxed crystal is itself among the listed phases, one from the Materials Project, and the Materials Project or the COD lists a sample in its space group.", "No moments survive from a start with parallel spins.", "The band gap is indirect, from M to a point near k = (0.49, 0, 0.44). The least direct gap lies at a point near k = (0.49, 0, 0.39). Here k is in the reciprocal axes of the conventional cell."]}, "run_times": {"relaxation_and_ground_state": ["The learned potential PET-MAD, first guess at the structure, which DFT may not use (12 atoms): 15 s on 4 vCPUs (Intel Xeon).", "r²SCAN single point, 2 runs (12 atoms): 10 s (4×4×4 k-mesh, spin-polarised) and 10 s (6×6×6 k-mesh) on 4 vCPUs (AMD EPYC).", "r²SCAN relaxation (12 atoms, 4×4×4 k-mesh, 6 steps): 10 s on 4 vCPUs (AMD EPYC).", "r²SCAN single point with band energies, 3 runs (12 atoms, 4×4×4 k-mesh): from 9 s (bands at 45 k-points) to 10 s (bands at 50 k-points) on 4 vCPUs (AMD EPYC), summing to 29 s.", "Together these used 4.9 vCPU-minutes."]}}